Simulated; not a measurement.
{"formula": "RuGa", "space_group": "Pm-3m", "property": "relaxed structure and ground state", "method": {"name": "r²SCAN", "program": "VASP 6.6.1", "in_general": "The crystal is relaxed with density functional theory in VASP, a plane-wave PAW code, using r²SCAN, a meta-GGA functional, with spin. DFT starts from a learned potential's guess (PET-MAD or PET-OMat) where that lies near the starting structure, and from the starting structure too where the guess goes far. A few collinear magnetic orders are tried wherever a moment survives, and the relaxation keeps the starting symmetry unless such an order lowers it. All this is at 0 K, for perfectly ordered crystals, without zero-point energy, spin–orbit coupling, a Hubbard U or long-range dispersion forces. VASP gives the energies, forces and stresses, and our own optimiser moves the atoms and the cell, with the stress corrected for the finite cutoff."}, "values": {"volume_Å3_per_atom": 13.49, "density_g_per_cm3": 10.52, "formation_energy_eV_per_atom": -0.318, "cohesive_energy_eV_per_atom": 4.88, "band_gap_eV": 0.0, "magnetic_order": "none"}, "structure": {"cell": {"a": 2.999}, "sites": [["Ru", "1a", 0, 0, 0], ["Ga", "1b", 0.5, 0.5, 0.5]], "relaxed_in": "r²SCAN", "starting_structure": "a measured one from the Crystallography Open Database", "before_relaxation": {"space_group": "Pm-3m", "cell": {"a": 3.01}, "sites": [["Ru", "1a", 0, 0, 0], ["Ga", "1b", 0.5, 0.5, 0.5]]}}, "measured": ["Measured at an unlisted temperature: a = 3.010 Å (Monatshefte für Chemie 94, 838, 1963; COD 1523920). The relaxed volume is 1.1% smaller."], "notes_on_the_results": {"notes": ["Relaxed RuGa: space group Pm-3m, 2 atoms in the primitive cell, 13.49 Å³ per atom, 10.52 g/cm³", "Neighbours: Ru has 8 Ga at 2.60 Å and 6 Ru at 3.00 Å. Ga has 8 Ru at 2.60 Å and 6 Ga at 3.00 Å.", "Formation energy: −0.318 eV per atom, from hcp Ru (space group P6_3/mmc) and α-Ga (space group Cmce).", "Cohesive energy: 4.88 eV per atom, from free atoms. The elements' own are Ru 6.29, Ga 2.84. These all leave out spin–orbit coupling, which usually lowers a free atom's energy more than a bound one's, and so would probably lower the crystal's cohesive energy by up to about 0.14 eV per atom.", "Magnetism: no moments.", "This is the lowest state found from two collinear starts. On the structure relaxed from parallel spins, rougher runs with fewer k-points give the states these energies in meV per Ru: parallel (0.2 μB on Ru), −0.8; no moments, 0. With each relaxed and with the full k-points, this state lies within 0.1 meV per Ru of parallel spins.", "Band gap (r²SCAN): none, so it is a metal. The density of states at the Fermi level, averaged over about 0.1 eV, is 0.88 per eV per atom."]}, "run_times": {"this_calculation": ["VASP, r²SCAN single point, 3 runs (2 atoms, light settings): from 51 s (1,458 k-points, spin-polarised) to 73 s (256 k-points, spin-polarised) on 4 vCPUs (AMD EPYC), summing to 3.0 min.", "The learned potential PET-OMat, finite-difference Hessian to precondition DFT's relaxation, 4 runs (2 atoms): 9 to 13 s each on 4 vCPUs (AMD EPYC), summing to 42 s.", "VASP, r²SCAN relaxation, 3 runs (2 atoms): from 1.7 min (13×13×13 k-mesh, spin-polarised, 1 step) to 2.3 min (4,000 k-points, 2 steps) on 4 vCPUs (AMD EPYC), summing to 5.9 min.", "VASP, r²SCAN relaxation (2 atoms, 4,000 k-points, spin-polarised, 2 steps): 2.1 min on 16 vCPUs (AMD EPYC).", "VASP, r²SCAN single point with band energies (2 atoms, 1,458 k-points, bands at 146 k-points): 62 s on 4 vCPUs (AMD EPYC).", "Together these used 76 vCPU-minutes."]}}